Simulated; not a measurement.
{"step": "CH3C(C)N* → CH2C(C)N* + H*", "face": "Al₃Ta(110)", "about": "Part of a network of reactions for the thermal atomic layer deposition of Al3Ta on itself. The slab was cut from the crystal at rev-vdW-DF2's lattice (a = 3.846, c = 8.550 Å), and is 8.1 Å thick, with its lowest 57% of atoms held and Al outermost. In rev-vdW-DF2 it had the lowest surface energy of 23 endings of 9 low-index faces that aren't polar, each in its smallest cell, at chemical potentials midway between those of the film's equilibria with its two neighbouring solids. In rev-vdW-DF2's tests of this slab with Cl, CO and an adatom, a finer k-mesh than the energies' moved an energy of adsorption by up to 0.01 eV (0.7%), a wider cell (where the site was the same) by 0.01 eV (0.6%), and more held layers by 0.04 eV (2.3%), where the percentages are of those energies' mean size.", "method": "Plane-wave PAW DFT in our DFT code. rev-vdW-DF2 made the structures and vibrations, from starts that learned potentials proposed, and r²SCAN+rVV10, optB88-vdW and RPBE are single points on those structures. optB88-vdW is close kin to rev-vdW-DF2, so their agreement shows little, and RPBE has no dispersion, so it binds large fragments too weakly. A star marks what is adsorbed. Each fragment is alone in its cell on a clean face, where a film that grows is crowded and rough. Energies are electronic, with no zero-point energy unless they say so. The slab is Al66Ta18, with its lowest 48 atoms held, in a cell of 1.40 nm² by 25 Å, with a dipole correction. Its k-mesh is 2×2 shifted for structures and 3×3 for energies, which are extrapolated from a Gaussian smearing of 0.2 eV. Each energy had a search for lower electronic states. rev-vdW-DF2's also tested for a magnet, and the other methods have spin only where it found one. Wavenumbers are with the slab held still, so by the reduced mass the stretch of a bond to one of its atoms is too low, by up to about half where that atom is much the lighter. Reactants and products are each at their lowest found, and apart, from runs that aren't among those timed here. Atoms count as bonded within 1.22 times the sum of their covalent radii plus 0.1 Å, and hollows of different stacking aren't told apart.", "search": "The learned potential PET-MAD began 18 scans and 40 guesses with the bonds half made, and refined the lowest, which it also tried at 24 other places. Another learned potential climbed from 32 copies of the lowest tops. DFT tried 2 of the lowest paths, and a lower one may exist. Moves between sites and conformers are taken to be faster than the step. One calculator jumped between all these structures, which is the likely cause of any warning on its trajectory's energy.", "known_errors": ["Against 15 barriers of small molecules on Ru, Rh, Ir and NiAl, derived from measurements (three are those of functionals that match molecular beams, one of them RPBE), the mean absolute error was 0.41 eV (46% of the mean size) in rev-vdW-DF2, 0.50 (55%) in r²SCAN+rVV10, 0.35 (39%) in optB88-vdW and 0.16 (18%) in RPBE. On average rev-vdW-DF2 put the 7 from the gas 0.56 eV (77%) too low, the 5 splittings on the surface 0.29 eV (31%) too low and the 3 recombinations 0.28 eV (22%) too high. In rev-vdW-DF2, 29 differences between them of over 0.2 eV (0.87 on average) were 58% off, and 86% had the right sign. So rev-vdW-DF2 missed our pass mark (0.2 eV and 25%, with differences under 50% off and 85% right in sign). RPBE met it. Trends between faces are barely tested. No measured case had a halogen, a precursor or a large ligand, or was on Mo or a silicide.", "A random 162 steps were searched again on PET-MAD alone, about three times as hard and from another seed. In rev-vdW-DF2 its top was over 0.1 eV lower (about 14% of a typical barrier) in 24, and that much higher in 11. Only 10 of the lower ones were converged saddles that lead to the products, and those were at most 0.5 eV lower.", "As a test of the program alone, VASP made r²SCAN+rVV10 single points on the same structures for 1099 steps of smaller fragments without spin. Its barriers differed from our DFT code's by a mean 0.004 eV (0.6% of their mean size), and by at most 0.03."], "outcome": "The top is a saddle that was converged on DFT's forces, with a negative curvature along its mode. DFT relaxations from its two sides gave the structures before and after it. Those could stop at 0.05 eV/Å, so either may be a shelf and no true minimum.", "top_above_the_reactants_eV": {"rev-vdW-DF2": 1.44, "r²SCAN+rVV10": 1.55, "optB88-vdW": 1.46, "RPBE": 1.63, "range": "0.19 eV, 12% of their mean size (0.11 eV without RPBE)"}, "reaction_energy_eV": {"rev-vdW-DF2": 0.9, "r²SCAN+rVV10": 1.02, "optB88-vdW": 0.85, "RPBE": 0.97, "range": "0.17 eV, 18% of their mean size (0.17 eV without RPBE)", "signs": "agree"}, "rates": {"about": "By transition-state theory, at kT/h over the highest in free energy of the top and the two sides, with no tunnelling, diffusion or count of equivalent paths. Where two fragments meet, a constant is per site, and is to be multiplied by both coverages. The adsorbate's atoms vibrate harmonically on a rigid slab, with imaginary modes and those under 50 cm⁻¹ raised to that, which understates the entropy of what is loosely bound.", "°C": [200, 300, 400], "forward": {"rev-vdW-DF2_zero_point_change_to_the_top_eV": -0.19, "rev-vdW-DF2_prefactor_over_the_top_at_300_°C_per_s": "1.1e+12", "log10_rate_constant_per_s": {"rev-vdW-DF2": [-1.3, 1.0, 2.7], "r²SCAN+rVV10": [-2.5, 0.1, 1.9], "optB88-vdW": [-1.5, 0.9, 2.6], "RPBE": [-3.4, -0.7, 1.3], "range": [2.1, 1.7, 1.4], "range_without_RPBE": [1.2, 0.9, 0.8]}}, "backward": {"rev-vdW-DF2_zero_point_change_to_the_top_eV": -0.04, "rev-vdW-DF2_prefactor_over_the_top_at_300_°C_per_s": "3.3e+12", "log10_rate_constant_per_s": {"rev-vdW-DF2": [7.2, 8.2, 8.8], "r²SCAN+rVV10": [7.3, 8.3, 8.9], "optB88-vdW": [6.5, 7.6, 8.3], "RPBE": [5.9, 7.1, 7.9], "range": [1.4, 1.2, 1.0], "range_without_RPBE": [0.8, 0.7, 0.6]}}}, "in_rev-vdW-DF2": {"apart": {"CH3C(C)N*": "C to 2 Al and 1 Ta; N to 2 Al and 1 Ta", "CH2C(C)N*": "C to 2 Al and 1 Ta; N to 2 Al and 1 Ta", "H*": "H to 2 Al"}, "along_the_path": {"before": {"eV_against_the_top_on_the_structures_mesh": -1.42, "parting_C3–H4_Å": 1.1, "bonded": "C to 2 Al and 1 Ta; N to 2 Al and 1 Ta"}, "top": {"eV_against_the_top_on_the_structures_mesh": 0.0, "parting_C3–H4_Å": 1.8, "bonded": "C to 2 Al and 1 Ta; C to 1 Ta; H to 1 Al; N to 2 Al and 1 Ta"}, "after": {"eV_against_the_top_on_the_structures_mesh": -0.63, "parting_C3–H4_Å": 3.83, "bonded": "C to 2 Al and 1 Ta; H to 2 Al; N to 2 Al and 1 Ta"}}, "at_the_top": {"bonds_to_the_slab_Å": {"C1–Al(s)": [1.94, 1.95], "C1–Ta(s)": [2.38], "C2–Ta(s)": [2.75], "H4–Al(s)": [1.91], "N7–Al(s)": [1.88, 1.89], "N7–Ta(s)": [2.36]}, "own_bonds_Å": {"C1–C2": 1.43, "C2–C3": 1.41, "C3–H5": 1.09, "C3–H6": 1.09, "C2–N7": 1.42}, "bader_charge_e": -3.75, "bader_charges_e": {"C1": -1.65, "C2": 0.36, "C3": -0.1, "H4": -0.6, "H5": 0.03, "H6": 0.02, "N7": -1.8}, "work_function_eV": {"clean": 4.01, "with_it": 4.07}, "d_band_centre_of_the_bonded_atoms_when_clean_eV": 0.47, "largest_move_of_a_slab_atom_Å": 0.22, "wavenumbers_cm-1": "1051i 162 243 294 318 418 468 503 574 590 703 764 903 963 994 1049 1175 1317 1439 3031 3121", "structure_Å": "C1 0.00 0.00 0.86; C2 0.39 -1.24 1.47; C3 1.45 -1.44 2.37; H4 2.54 -2.20 1.16; H5 1.49 -2.38 2.93; H6 1.93 -0.58 2.84; N7 -0.02 -2.39 0.76; Ta(s) -0.07 -1.13 -1.23; Al(s) -1.50 0.99 0.13; Al(s) 1.43 1.12 0.14; Al(s) 1.45 -3.35 0.08; Al(s) -1.56 -3.23 0.06"}}, "run_times": ["a search for a fragment's poses with the learned potential PET-MAD (91 atoms): 654 s on 16 vCPUs (Intel Xeon).", "a search for a step's saddles with the learned potential PET-MAD (91 atoms): 935 s on 16 vCPUs (AMD EPYC).", "rev-vdW-DF2 search for a saddle and its ends in our DFT code, with the learned potential PET-MAD choosing the steps (91 atoms): 983 s on 16 vCPUs (Intel Xeon).", "rev-vdW-DF2 relaxation of a slab in our DFT code (84 atoms): 35 s on 16 vCPUs (AMD EPYC).", "rev-vdW-DF2 single point on a slab in our DFT code, with a search for lower electronic states, 3 runs (84 to 91 atoms): 18 to 240 s each on 16 vCPUs (AMD EPYC).", "r²SCAN+rVV10 single point on a slab in our DFT code, with a search for lower electronic states, 2 runs (84 to 91 atoms): 126 to 625 s each on 16 vCPUs (AMD EPYC, Intel Xeon).", "optB88-vdW single point on a slab in our DFT code, with a search for lower electronic states, 2 runs (84 to 91 atoms): 29 to 130 s each on 16 vCPUs (AMD EPYC, Intel Xeon).", "RPBE single point on a slab in our DFT code, with a search for lower electronic states, 2 runs (84 to 91 atoms): 28 to 57 s each on 16 vCPUs (AMD EPYC, Intel Xeon).", "searches for saddles and their ends with a learned potential, and not DFT (91 atoms): 15 s on one shared H100.", "rev-vdW-DF2 force constants of an adsorbate by finite differences in our DFT code, 2 runs (91 atoms): 467 to 845 s each on 16 vCPUs (AMD EPYC, Intel Xeon)."]}